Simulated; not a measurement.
{"formula": "CsRbFe2Cl8", "space_group": "C2/m", "property": "relaxed structure and formation energy", "method": {"name": "r²SCAN+U+rVV10 (U = 2.5 eV on Fe)", "program": "dft", "known_error": "On oxides and halides with a U in our tests, it missed measured formation enthalpies by 0.03 eV per atom and volumes by 2% on average. Its competing phases and elements may have used any of our builds. Put on one zero, their energies agreed within 0.13 meV per atom in nine of ten, but about one magnetic run in fifty ended in another state."}, "notes": ["A learned potential took the relaxation's first steps, and DFT finished it. No distortion of lower symmetry was looked for, except any that an order of spins or orbitals brings, so the crystal may be unstable against one.", "The hull is built from a list of measured and predicted phases of these elements, in the same method. Most of those were relaxed by a learned potential and then loosely by DFT, which in a few left the potential's cell as it was.", "The energies of the metals with a U, and of O₂, F₂ and Cl₂, each have a shift that is fitted to measured formation enthalpies.", "A label such as Cl1 counts that element's sites, in the structure's order.", "The formation energy is relative to bcc Cs, bcc Rb, Fe's fitted energy and Cl₂'s fitted energy.", "Our list of phases has no other structure of this formula, so none was compared.", "Its gap is called direct or indirect in the zone of the magnetic cell, which is twice as large as the crystal's primitive cell and folds its bands.", "In our tests on five chlorides and bromides, the gap in r²SCAN with a U was up to 1.5 eV too narrow.", "r²SCAN+U+rVV10 can choose the wrong magnetic order, or give one to a crystal that really has none."], "caution": "Some of these results are doubtful; see the notes after them.", "values": {"formation_energy_eV_per_atom": -1.496, "energy_above_hull_meV_per_atom": 33, "band_gap_eV": 2.77, "gap_is_direct": false, "least_direct_gap_eV": 2.81, "density_g_per_cm3": 2.62, "volume_Å3_per_atom": 32.47, "magnetic_order": "antiferromagnetic", "kind_of_order_is_decided_in_this_method": true, "net_moment_μB_per_formula_unit": 0.0, "dimensions_of_bonding": 3, "is_polar": false, "nearest_neighbours_Å": {"Fe–Cl": 2.21, "Rb–Cl": 3.3, "Cs–Cl": 3.47}, "neighbours": {"Cs": "10 Cl (4 at 3.47, 2 at 3.58 and 4 at 4.00 Å)", "Rb": "10 Cl (4 at 3.30, 2 at 3.38 and 4 at 4.02 Å)", "Fe": "4 Cl at 2.21 Å [FeCl₄ tetrahedron, angles 107 to 117°]", "Cl1": "1 Fe at 2.21 Å and 3 Rb (1 at 3.38 and 2 at 4.02 Å)", "Cl2": "1 Fe at 2.21 Å and 3 Cs (1 at 3.58 and 2 at 4.00 Å)", "Cl3": "1 Fe at 2.21 Å, 1 Rb at 3.30 Å and 1 Cs at 3.47 Å"}, "lowest_mixture_of_other_formulas": [{"formula": "RbFeCl4", "space_group": "P2_1/c", "share_of_atoms": 0.5, "formation_energy_eV_per_atom": -1.505, "structure_is_by_analogy": true}, {"formula": "Cs3Fe2Cl9", "space_group": "P6_3/mmc", "share_of_atoms": 0.389, "formation_energy_eV_per_atom": -1.696, "structure_is_from": "the Materials Project"}, {"formula": "FeCl3", "space_group": "R-3", "share_of_atoms": 0.111, "formation_energy_eV_per_atom": -1.054, "structure_is_from": "the Materials Project"}], "energy_above_that_mixture_meV_per_atom": 33}, "structure": {"cell": {"a": 9.98, "b": 7.14, "c": 10.941, "beta": 92.08}, "sites": [["Cs", "2a", 0, 0, 0], ["Rb", "2c", 0, 0, 0.5], ["Fe", "4i", 0.4526, 0, 0.7416], ["Cl", "4i", 0.3328, 0, 0.5679], ["Cl", "4i", 0.3425, 0, 0.9135], ["Cl", "8j", 0.0851, 0.2521, 0.7433]], "relaxed_in": "r²SCAN+U+rVV10 (U = 2.5 eV on Fe)", "before_relaxation": {"source": "a calculated one from the Alexandria database", "space_group": "C2/m", "cell": {"a": 10.909, "b": 7.444, "c": 11.437, "beta": 92.42}, "sites": [["Cs", "2a", 0, 0, 0], ["Rb", "2c", 0, 0, 0.5], ["Fe", "4i", 0.4226, 0, 0.7416], ["Cl", "4i", 0.3087, 0, 0.5779], ["Cl", "4i", 0.3216, 0, 0.9049], ["Cl", "8j", 0.0409, 0.2576, 0.7421]]}}, "notes_on_the_results": {"notes": ["The crystal's relaxation moved far from the starting structure.", "The RbFeCl₄ in the mixture lies 3 meV per atom below a measured form, which is in space group Pnma (COD 4030154).", "Occupations of the d shells' natural orbitals, out of 1 for each spin, with U = 2.5 eV on Fe: Fe, majority 1.00 × 5 and minority 0.25 × 2, 0.23, 0.12 × 2."]}, "run_times": {"relaxation_and_ground_state": ["The learned potential PET-OMat, first guess at the structure, which DFT may not use (12 atoms): 8 s on 4 vCPUs (AMD EPYC).", "r²SCAN+U+rVV10 single point, 7 runs (12 atoms): from 21 s (30 k-points, light settings) to 29 s (30 k-points, spin-polarised, light settings) on 4 vCPUs (Intel Xeon), summing to 2.8 min.", "r²SCAN+U+rVV10 single point, 19 runs (spin-polarised): from 9 s (24 atoms, 15 k-points, light settings) to 34 s (24 atoms, 64 k-points) on 16 vCPUs, summing to 4.8 min.", "r²SCAN+U+rVV10 relaxation, 2 runs (12 atoms, spin-polarised): 10 s (30 k-points, 2 steps) and 17 s (18 k-points, 7 steps) on 16 vCPUs (Intel Xeon).", "r²SCAN+U+rVV10 single point with band energies, 2 runs (24 atoms, 64 k-points, spin-polarised): 49 s (bands at 14 k-points) and 96 s (bands at 85 k-points) on 16 vCPUs (Intel Xeon).", "Together these used 2.2 vCPU-hours."]}}